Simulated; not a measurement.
{"film": "amorphous In–Ga–Zn oxide (In:Ga:Zn = 1:3:2)", "defect": "none", "method": "Plane-wave PAW DFT in VASP 6.6.1, with the potentials In_d, Ga_d_GW, Zn, O and H, at 450 eV, in a periodic amorphous cell of about 72 metal atoms, made self-consistent at the one k-point (¼, ¼, ¼). Each run begins with a rough one in PBEsol, which in a charged cell gives a BRMIX warning, as it starts from neutral atoms. Every run is a single point at a structure that r²SCAN relaxed in our DFT code, in a cell that a learned potential had quenched. The O K edge is the absorption of X-rays by one O's 1s electron, in the dipole approximation, as the mean of three polarisations. The cell is made self-consistent, without spin, with a whole 1s electron or half of one taken from that O and from the cell, in the meta-GGA r²SCAN or LAK. With that density held, the empty levels are found at four special k-points. A line's energy is its level, plus the cost in total energy of the whole hole in the same functional, plus one constant for each method, which puts crystalline ZnO's highest peak at 537.6 eV, the median of seven published spectra, which span 1.1 eV. Lines are Gaussians, 1 eV wide at half height, and there are no vibrations or excitations of a second electron. Everything is for 528 to 548 eV. The edge is where the cross-section first reaches 0.25 Mb, the mean energy is weighted by it, and a peak is a maximum that stands out by 3% of the highest. An initial-state shift is the depth of r²SCAN's 1s level with no hole, less the mean in the perfect cell. The O were drawn at random. In, Ga and Zn count as bonded to O within 2.65, 2.35 and 2.5 Å, and to H within 2.45, 2.2 and 2.25, and H to O within 1.3.", "film's_making": "The film is modelled by 8 cubic, periodic and stoichiometric cells of 168 atoms, with no surface and no hydrogen of their own. A learned potential cooled each from a melt, at 10 K/ps from 1,900 to 700 K, at no pressure. r²SCAN relaxed the cells to zero pressure, though a cube keeps a shear stress of about 1 GPa, and aged them: it put a vacancy (neutral, and +2) or a proton at each O, or a hydride beside each metal atom, relaxed, undid that and relaxed again, and kept any form that was over 0.04 eV lower with no O–O or metal–metal bond. A wider search can still find lower ones. A sputtered or ALD film isn't made so, and its structure may differ.", "known_errors": "At three sites in r²SCAN with a whole hole, a 3×3×3 mesh in place of the four k-points changed the cross-section by 1% on average, and moved the edge and peaks by at most 0.1 eV, though a faint peak can come or go. No larger cell was tried, and no second code has repeated a spectrum.", "lab_check": "Six measured peaks of crystalline β-Ga₂O₃, In₂O₃ and Mg(OH)₂ were compared with our nearest ones. On the scale that we had fixed beforehand, from the highest peaks of ZnO and MgO, r²SCAN's with a whole hole were 1.0 eV off on average, or 30% of the peaks' spacing, which misses our bar of 15%. That matched different peaks of MgO, so after seeing the spectra we set the scale here on ZnO alone. On it the miss is 0.5 eV (15%) with a whole hole in either functional, which is no fresh test. Half a hole does as well on the oxides, but gives no separate first peak in the hydroxide. The heights weren't checked, and we found no measured spectrum of a film like these or of a defect.", "series": "O K edges: perfect cells of amorphous In–Ga–Zn oxide (In:Ga:Zn = 1:3:2)", "cell": {"name": "cell 4", "atoms": "In12 Ga36 Zn24 O96", "side_Å": 12.92, "film's_density_g/cm³": 5.48}, "atoms": [{"O": "atom 157", "neighbours_(and_how_many_O_each_metal_has)": "Ga at 1.87 Å (4 O), Ga at 1.87 Å (4 O), Ga at 1.88 Å (4 O)", "initial-state_shift_in_r²SCAN_eV": 0.58, "cross-section_in_Mb_at_every_0.5_eV_from_528_eV": {"r²SCAN, whole hole": "0.00 0.00 0.00 0.00 0.00 0.00 0.00 0.00 0.02 0.06 0.17 0.38 0.63 0.84 1.01 1.21 1.24 1.07 1.01 1.11 1.23 1.09 0.85 0.74 0.67 0.57 0.48 0.42 0.40 0.37 0.35 0.34 0.30 0.28 0.29 0.30 0.29 0.29 0.32 0.34 0.33"}, "peaks_in_eV_(and_Mb)": {"r²SCAN, whole hole": "535.8 (1.27), 538.0 (1.23)", "r²SCAN, half a hole": "535.9 (1.08), 538.0 (1.51)", "LAK, whole hole": "535.8 (1.31), 537.9 (1.14)"}, "edge_eV": {"r²SCAN, whole hole": 533.22, "r²SCAN, half a hole": 533.32, "LAK, whole hole": 533.15}, "mean_energy_eV": {"r²SCAN, whole hole": 538.82, "r²SCAN, half a hole": 539.42, "LAK, whole hole": 538.79}}, {"O": "atom 134", "neighbours_(and_how_many_O_each_metal_has)": "Ga at 1.81 Å (4 O), Zn at 1.93 Å (4 O), In at 2.09 Å (5 O)", "initial-state_shift_in_r²SCAN_eV": -0.18, "cross-section_in_Mb_at_every_0.5_eV_from_528_eV": {"r²SCAN, whole hole": "0.00 0.00 0.00 0.00 0.00 0.01 0.03 0.08 0.20 0.37 0.54 0.68 0.76 0.83 0.89 0.94 1.01 1.04 0.96 0.83 0.75 0.65 0.56 0.57 0.60 0.55 0.46 0.46 0.50 0.46 0.37 0.32 0.31 0.32 0.33 0.37 0.39 0.43 0.45 0.43 0.41"}, "peaks_in_eV_(and_Mb)": {"r²SCAN, whole hole": "536.3 (1.04), 539.9 (0.60), 542.0 (0.50), 547.0 (0.45)", "r²SCAN, half a hole": "537.0 (1.19), 541.7 (0.68), 546.7 (0.51)", "LAK, whole hole": "536.2 (0.99), 542.1 (0.49), 547.0 (0.45)"}, "edge_eV": {"r²SCAN, whole hole": 532.15, "r²SCAN, half a hole": 532.06, "LAK, whole hole": 532.17}, "mean_energy_eV": {"r²SCAN, whole hole": 538.83, "r²SCAN, half a hole": 539.17, "LAK, whole hole": 538.83}}, {"O": "atom 108", "neighbours_(and_how_many_O_each_metal_has)": "Ga at 1.88 Å (4 O), Ga at 1.91 Å (4 O), Ga at 1.96 Å (5 O)", "initial-state_shift_in_r²SCAN_eV": 0.1, "cross-section_in_Mb_at_every_0.5_eV_from_528_eV": {"r²SCAN, whole hole": "0.00 0.00 0.00 0.00 0.00 0.00 0.00 0.01 0.05 0.15 0.33 0.63 0.91 0.97 0.86 0.77 0.80 0.95 1.09 1.12 1.12 1.15 1.05 0.81 0.57 0.45 0.41 0.38 0.37 0.36 0.35 0.32 0.34 0.37 0.35 0.33 0.32 0.33 0.36 0.38 0.37"}, "peaks_in_eV_(and_Mb)": {"r²SCAN, whole hole": "534.3 (0.98), 538.4 (1.15), 544.6 (0.37)", "r²SCAN, half a hole": "538.8 (1.52), 544.1 (0.48)", "LAK, whole hole": "534.3 (0.91), 538.5 (1.10), 544.5 (0.36)"}, "edge_eV": {"r²SCAN, whole hole": 532.81, "r²SCAN, half a hole": 532.78, "LAK, whole hole": 532.77}, "mean_energy_eV": {"r²SCAN, whole hole": 538.85, "r²SCAN, half a hole": 539.31, "LAK, whole hole": 538.86}}, {"O": "atom 103", "neighbours_(and_how_many_O_each_metal_has)": "Zn at 1.85 Å (4 O), Ga at 1.85 Å (4 O), Ga at 1.88 Å (4 O)", "initial-state_shift_in_r²SCAN_eV": 0.63, "cross-section_in_Mb_at_every_0.5_eV_from_528_eV": {"r²SCAN, whole hole": "0.00 0.00 0.00 0.00 0.00 0.00 0.00 0.01 0.04 0.11 0.30 0.66 1.02 1.17 1.21 1.09 0.93 0.85 0.83 0.82 0.74 0.73 0.71 0.65 0.61 0.52 0.41 0.37 0.37 0.39 0.41 0.40 0.40 0.38 0.37 0.38 0.39 0.41 0.42 0.43 0.38"}, "peaks_in_eV_(and_Mb)": {"r²SCAN, whole hole": "534.9 (1.21), 547.3 (0.43)", "r²SCAN, half a hole": "535.2 (1.24), 547.0 (0.52)", "LAK, whole hole": "535.0 (1.10), 547.2 (0.43)"}, "edge_eV": {"r²SCAN, whole hole": 532.91, "r²SCAN, half a hole": 533.03, "LAK, whole hole": 532.78}, "mean_energy_eV": {"r²SCAN, whole hole": 538.92, "r²SCAN, half a hole": 539.36, "LAK, whole hole": 538.85}}, {"O": "atom 120", "neighbours_(and_how_many_O_each_metal_has)": "Ga at 1.81 Å (4 O), In at 2.11 Å (5 O), In at 2.24 Å (6 O)", "initial-state_shift_in_r²SCAN_eV": -0.42, "cross-section_in_Mb_at_every_0.5_eV_from_528_eV": {"r²SCAN, whole hole": "0.00 0.00 0.00 0.00 0.01 0.06 0.17 0.32 0.51 0.70 0.89 1.04 0.96 0.75 0.60 0.57 0.63 0.67 0.67 0.63 0.62 0.65 0.70 0.71 0.60 0.49 0.44 0.45 0.44 0.41 0.41 0.44 0.42 0.37 0.35 0.33 0.31 0.29 0.27 0.26 0.25"}, "peaks_in_eV_(and_Mb)": {"r²SCAN, whole hole": "533.6 (1.05), 536.7 (0.68), 539.3 (0.72), 543.6 (0.44)", "r²SCAN, half a hole": "533.8 (1.02), 539.1 (0.87), 543.2 (0.56)", "LAK, whole hole": "533.6 (1.02), 536.8 (0.66), 539.3 (0.70), 543.5 (0.42)"}, "edge_eV": {"r²SCAN, whole hole": 531.27, "r²SCAN, half a hole": 531.25, "LAK, whole hole": 531.28}, "mean_energy_eV": {"r²SCAN, whole hole": 538.2, "r²SCAN, half a hole": 538.45, "LAK, whole hole": 538.17}}, {"O": "atom 78", "neighbours_(and_how_many_O_each_metal_has)": "Ga at 1.83 Å (4 O), Ga at 1.89 Å (4 O), Zn at 2.01 Å (4 O)", "initial-state_shift_in_r²SCAN_eV": 0.15, "cross-section_in_Mb_at_every_0.5_eV_from_528_eV": {"r²SCAN, whole hole": "0.00 0.00 0.00 0.00 0.00 0.00 0.01 0.03 0.08 0.20 0.39 0.58 0.83 1.02 1.01 0.98 1.00 1.08 1.08 1.03 0.99 0.98 0.92 0.75 0.58 0.48 0.42 0.38 0.34 0.29 0.28 0.29 0.28 0.29 0.29 0.32 0.34 0.34 0.35 0.39 0.36"}, "peaks_in_eV_(and_Mb)": {"r²SCAN, whole hole": "534.6 (1.03), 536.7 (1.10)", "r²SCAN, half a hole": "538.6 (1.34), 547.1 (0.44)", "LAK, whole hole": "536.6 (1.06)"}, "edge_eV": {"r²SCAN, whole hole": 532.64, "r²SCAN, half a hole": 532.72, "LAK, whole hole": 532.61}, "mean_energy_eV": {"r²SCAN, whole hole": 538.62, "r²SCAN, half a hole": 539.09, "LAK, whole hole": 538.62}}, {"O": "atom 133", "neighbours_(and_how_many_O_each_metal_has)": "Ga at 1.86 Å (4 O), Ga at 1.88 Å (4 O), Ga at 1.89 Å (4 O)", "initial-state_shift_in_r²SCAN_eV": 0.76, "cross-section_in_Mb_at_every_0.5_eV_from_528_eV": {"r²SCAN, whole hole": "0.00 0.00 0.00 0.00 0.00 0.00 0.00 0.00 0.01 0.04 0.12 0.34 0.68 0.91 1.07 1.11 1.09 1.07 1.09 1.28 1.34 1.11 0.84 0.65 0.55 0.49 0.47 0.44 0.41 0.40 0.39 0.38 0.35 0.32 0.30 0.29 0.29 0.28 0.26 0.24 0.23"}, "peaks_in_eV_(and_Mb)": {"r²SCAN, whole hole": "535.4 (1.11), 537.8 (1.36)", "r²SCAN, half a hole": "538.0 (1.69)", "LAK, whole hole": "535.3 (1.11), 537.7 (1.32)"}, "edge_eV": {"r²SCAN, whole hole": 533.34, "r²SCAN, half a hole": 533.35, "LAK, whole hole": 533.26}, "mean_energy_eV": {"r²SCAN, whole hole": 538.76, "r²SCAN, half a hole": 539.36, "LAK, whole hole": 538.71}}, {"O": "atom 109", "neighbours_(and_how_many_O_each_metal_has)": "Ga at 1.82 Å (5 O), Zn at 1.91 Å (4 O), Zn at 2.07 Å (5 O)", "initial-state_shift_in_r²SCAN_eV": -0.65, "cross-section_in_Mb_at_every_0.5_eV_from_528_eV": {"r²SCAN, whole hole": "0.00 0.00 0.00 0.00 0.00 0.01 0.05 0.13 0.22 0.34 0.50 0.71 0.96 1.09 0.95 0.81 0.77 0.82 0.87 0.83 0.73 0.69 0.76 0.80 0.73 0.62 0.52 0.47 0.42 0.39 0.39 0.37 0.35 0.32 0.29 0.30 0.34 0.40 0.39 0.34 0.31"}, "peaks_in_eV_(and_Mb)": {"r²SCAN, whole hole": "534.5 (1.09), 537.0 (0.87), 539.4 (0.80), 546.7 (0.40)", "r²SCAN, half a hole": "534.6 (0.97), 537.0 (1.03), 539.7 (1.01), 546.2 (0.46)", "LAK, whole hole": "534.4 (1.05), 536.9 (0.85), 539.4 (0.79), 546.5 (0.38)"}, "edge_eV": {"r²SCAN, whole hole": 532.13, "r²SCAN, half a hole": 532.17, "LAK, whole hole": 532.09}, "mean_energy_eV": {"r²SCAN, whole hole": 538.65, "r²SCAN, half a hole": 538.99, "LAK, whole hole": 538.62}}], "mean_spectrum_of_those_atoms": {"cross-section_in_Mb_at_every_0.5_eV_from_528_eV": {"r²SCAN, whole hole": "0.00 0.00 0.00 0.00 0.00 0.01 0.03 0.07 0.14 0.24 0.40 0.63 0.84 0.95 0.95 0.94 0.93 0.95 0.95 0.95 0.94 0.88 0.80 0.71 0.61 0.52 0.45 0.42 0.41 0.38 0.37 0.36 0.34 0.33 0.32 0.33 0.33 0.34 0.35 0.35 0.33", "r²SCAN, half a hole": "0.00 0.00 0.00 0.00 0.01 0.02 0.05 0.09 0.16 0.25 0.36 0.52 0.67 0.77 0.84 0.89 0.92 0.98 1.05 1.13 1.16 1.15 1.11 1.01 0.87 0.73 0.64 0.59 0.54 0.51 0.49 0.46 0.43 0.40 0.39 0.39 0.39 0.41 0.41 0.39 0.37", "LAK, whole hole": "0.00 0.00 0.00 0.00 0.00 0.01 0.04 0.08 0.15 0.25 0.42 0.64 0.83 0.91 0.92 0.93 0.93 0.92 0.91 0.92 0.89 0.83 0.76 0.68 0.59 0.50 0.44 0.41 0.39 0.37 0.36 0.35 0.33 0.32 0.32 0.32 0.33 0.34 0.35 0.34 0.32"}, "peaks_in_eV_(and_Mb)": {"r²SCAN, whole hole": "534.7 (0.96)", "r²SCAN, half a hole": "538.1 (1.16)", "LAK, whole hole": "535.9 (0.93)"}, "edge_eV": {"r²SCAN, whole hole": 532.52, "r²SCAN, half a hole": 532.51, "LAK, whole hole": 532.49}, "mean_energy_eV": {"r²SCAN, whole hole": 538.71, "r²SCAN, half a hole": 539.15, "LAK, whole hole": 538.68}}, "run_times": ["r²SCAN ground state, with core levels and field gradients, in VASP (168 atoms): 820 s on 16 vCPUs (Intel Xeon).", "r²SCAN single point with a core hole, and its absorption at that density, in VASP, 8 runs (168 atoms): 1,496 to 2,776 s each on 16 vCPUs (AMD EPYC, Intel Xeon).", "r²SCAN single point with half a core hole, and its absorption at that density, in VASP, 8 runs (168 atoms): 1,561 to 3,207 s each on 16 vCPUs (AMD EPYC, Intel Xeon).", "LAK single point with a core hole, and its absorption at that density, in VASP, 8 runs (168 atoms): 1,668 to 2,902 s each on 16 vCPUs (AMD EPYC, Intel Xeon).", "LAK ground state, with core levels and field gradients, in VASP (168 atoms): 602 s on 16 vCPUs (Intel Xeon)."]}